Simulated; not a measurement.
{"formula": "MoRh2Zn2", "space_group": "Cmmm", "property": "plasma frequency and Fermi velocity", "method": {"name": "r²SCAN", "program": "The DFT code and BoltzTraP2 26.3.1", "known_error": "In our tests on 28 metals, its plasma frequencies missed the measured ones by 13% in the median and were mostly too high, most of all in the magnets Fe and FeSn, at 1.7 and 2.6 times the measured."}, "notes": ["BoltzTraP2 interpolated the bands from 507 irreducible k-points. The sums over the Fermi surface are at 300 K, without spin–orbit coupling. The plasma frequency is Drude's, unscreened. All electrons are taken to have one mean free path λ, which isn't calculated. Correlations that make electrons heavier are left out."], "structure": {"cell": {"a": 2.786, "b": 18.661, "c": 2.801}, "sites": [["Mo", "2a", 0, 0, 0], ["Rh", "4j", 0, 0.4022, 0.5], ["Zn", "4i", 0, 0.1895, 0]], "relaxed_in": "r²SCAN", "starting_structure": "a calculated one from the Alexandria database"}, "values": {"plasma_frequency_eV": 5.56, "rms_fermi_velocity_1e5_m_per_s": 6.04, "resistivity_times_mean_free_path_1e-16_ohm_m2": 10.1, "lowest_plasma_frequency_eV": 5.1, "highest_plasma_frequency_eV": 5.92, "resistivity_times_mean_free_path_along_best_axis_1e-16_ohm_m2": 8.9, "resistivity_times_mean_free_path_along_worst_axis_1e-16_ohm_m2": 12.6}, "ground_state": {"method": "r²SCAN", "program": "dft", "energy_above_hull_meV_per_atom": 113, "magnetic_order": "none"}, "notes_on_the_results": {"notes": ["The plasma frequency is 5.92 eV along c, 5.64 along a and 5.10 along b, with a root mean square of 5.56. On their own k-mesh, these sums have 0.47 states per eV and atom at the Fermi level.", "The resistivity times λ is 8.90 × 10⁻¹⁶ Ω m² along c, 9.36 along a and 12.6 along b, with a harmonic mean of 10.1."]}, "run_times": {"this_property": ["r²SCAN single point with band energies, 3 runs (5 atoms, 630 k-points): from 22 s (bands at 189 k-points) to 32 s (bands at 507 k-points) on 4 vCPUs (Intel Xeon), summing to 76 s.", "BoltzTraP2, band interpolation and Boltzmann transport, 2 runs (5 atoms, 6 bands): 12 s (189 irreducible k-points) and 13 s (507 irreducible k-points) on 4 vCPUs (AMD EPYC).", "Together these used 6.7 vCPU-minutes."]}}